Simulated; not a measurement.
{"formula": "Sc3Ir", "space_group": "Cmcm", "property": "electric field gradients and quadrupole couplings", "method": {"name": "r²SCAN", "program": "dft", "known_error": "These runs use's own PAW data, which differ from the ground state's."}, "notes": ["The gradients are for atoms at rest. Vzz is the tensor's principal value of largest size. A coupling is the size of eQVzz/h, for the isotope's tabulated quadrupole moment Q (Stone, IAEA, INDC(NDS)-0833, 2021). A site's number counts its element's sites in the structure's order.", "Spin–orbit coupling is left out, which can move the gradients at and beside Ir. In our tests it moved some heavy elements' by next to nothing, and Bi's in Bi₂Se₃ by over half."], "caution": "Some of these results are doubtful; see the notes after them.", "values": {"sites": {"Sc1": {"Vzz_1e21_V_per_m2": -3.48, "asymmetry": 0.84, "isotope": "45Sc", "quadrupole_coupling_size_MHz": 18.5, "highest_NQR_line_MHz": 3.67}, "Sc2": {"Vzz_1e21_V_per_m2": 1.47, "asymmetry": 0.75, "isotope": "45Sc", "quadrupole_coupling_size_MHz": 7.84, "highest_NQR_line_MHz": 1.58}, "Ir": {"Vzz_1e21_V_per_m2": 20.8, "asymmetry": 0.06, "Vzz_axis": "along a", "isotope": "191Ir", "quadrupole_coupling_size_MHz": 411, "highest_NQR_line_MHz": 206}}}, "structure": {"cell": {"a": 3.638, "b": 11.078, "c": 8.464}, "sites": [["Sc", "4c", 0, 0.0659, 0.25], ["Sc", "8f", 0, 0.3598, 0.0645], ["Ir", "4c", 0, 0.7431, 0.25]], "relaxed_in": "r²SCAN", "starting_structure": "a calculated one from the Alexandria database"}, "ground_state": {"method": "r²SCAN", "program": "dft", "energy_above_hull_meV_per_atom": 73, "magnetic_order": null}, "notes_on_the_results": {"notes": ["By Löwdin's projections in the DFT code, Ir's d orbitals hold 8.19 electrons, and dxy + dx²−y² − (dxz + dyz)/2 − dz² is −0.03, with z along the axis of Vzz. These counts move charge from anions to cations, so they compare only between sites with like neighbours, and to about 0.03 electron. A positive imbalance makes Vzz more positive, but uneven p orbitals, which aren't counted, often outweigh it.", "The gradient at Ir is less sure than the known error says.", "At Sc1 and Sc2, a coarser mesh of k-points may change the gradient by up to a quarter, or by 0.04 × 10²¹ V/m² where it is small.", "Where the asymmetry is near 1, Vzz's sign and axis say little.", "The remaining notes are on the crystal's structure and ground state.", "Another structure of this formula, one built by analogy with a form of Lu₃Ir, in space group Pnma, lies 37 meV per atom below the crystal."]}, "run_times": {"this_property": ["r²SCAN single point with electric field gradients (8 atoms, 2,304 k-points): 4.4 min on 4 vCPUs (Intel Xeon).", "r²SCAN single point with electric field gradients on a coarser k-mesh as a check (8 atoms, 1,080 k-points): 45 s on 4 vCPUs (Intel Xeon).", "r²SCAN single point (8 atoms, 576 k-points): 25 s on 4 vCPUs (AMD EPYC).", "Together these used 22 vCPU-minutes."]}}